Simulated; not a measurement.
{"formula": "C14H18N3OP", "space_group": "Cmc2_1", "property": "orbital make-up of the electronic states", "method": {"name": "r²SCAN+rVV10, with Löwdin's projections of the states", "program": "our DFT code", "known_error": "In our tests on 61 crystals, our DFT code and VASP agreed within 0.05 eV on a centre and 1 point on a share nine times in ten, but another choice of orbitals often changes a share by 10 to 60% of itself, and typically moves a centre by 0.1 eV, or by 0.3 for an early metal's d and 0.7 for a metal's p."}, "notes": ["Our DFT code projects the states on free atoms' orbitals, made orthogonal by Löwdin's method, and our own script averages over energy, so counts and shares are approximate.", "A shell's centre is the mean energy of the middle 80% of its filled states, over all its element's atoms, and its marks are the means around their 10% and 90% points. Its count includes its share of the bonds, so a formally empty shell has one too.", "Energies are from the valence-band top, and states are counted down to −12 eV. A shell may have gaps between its marks, so its centre is a mean and needn't be a level. Weight in a distant band can pull a mark far out, and the centre too.", "The shares of the highest filled and the lowest empty state are means over any states that are degenerate with them. Those within 0.3 eV can differ, since a flatter band nearby can outweigh that state.", "The rest of the states lies in shells that aren't named, such as most elements' outer s, or in no orbital, as between the atoms.", "The remaining notes are on the crystal's structure and ground state.", "In a crystal of molecules, the gap in r²SCAN+rVV10 was typically 35 to 45% narrower than by G₀W₀ in our tests."], "caution": "Some of these results are doubtful; see the notes after them.", "values": {"filled_shells": {"C 2p": {"electrons_per_atom": 2.9, "centre_eV": -4.99, "lower_mark_eV": -9.3, "upper_mark_eV": -1.1}, "H 1s": {"electrons_per_atom": 0.7, "centre_eV": -5.93, "lower_mark_eV": -9.6, "upper_mark_eV": -3.3}, "P 3p": {"electrons_per_atom": 1.3, "centre_eV": -6.78, "lower_mark_eV": -10.1, "upper_mark_eV": -3.0}, "O 2p": {"electrons_per_atom": 5.0, "centre_eV": -3.49, "lower_mark_eV": -6.3, "upper_mark_eV": -2.4}, "N 2p": {"electrons_per_atom": 3.8, "centre_eV": -5.22, "lower_mark_eV": -9.5, "upper_mark_eV": -0.5}}, "shares_within_0.3_eV_of_the_valence_band_top_percent": {"C 2p": 55, "N 2p": 40, "H 1s": 2, "O 2p": 1, "the rest": 1}, "shares_within_0.3_eV_of_the_conduction_band_bottom_percent": {"C 2p": 87, "H 1s": 2, "P 3p": 1, "N 2p": 1, "the rest": 9}, "shares_of_the_highest_filled_state_percent": {"C 2p": 58, "N 2p": 38, "H 1s": 1, "O 2p": 1, "the rest": 1}, "shares_of_the_lowest_empty_state_percent": {"C 2p": 84, "H 1s": 4, "P 3p": 1, "the rest": 10}}, "structure": {"cell": {"a": 15.284, "b": 10.666, "c": 8.041}, "sites": [["C", "4a", 0, 0.1215, 0], ["C", "4a", 0, 0.2242, 0.273], ["C", "8b", 0.1565, 0.163, 0.6232], ["C", "8b", 0.1688, 0.4155, 0.0999], ["C", "8b", 0.1853, 0.0575, 0.7094], ["C", "8b", 0.1973, 0.3088, 0.0144], ["C", "8b", 0.2159, 0.2288, 0.5255], ["C", "8b", 0.2286, 0.4821, 0.1972], ["H", "4a", 0, 0.142, 0.8674], ["H", "4a", 0, 0.316, 0.3331], ["H", "8b", 0.0583, 0.0661, 0.03], ["H", "8b", 0.0584, 0.1736, 0.3143], ["H", "8b", 0.0672, 0.47, 0.671], ["H", "8b", 0.0894, 0.1949, 0.634], ["H", "8b", 0.141, 0.0049, 0.7882], ["H", "8b", 0.153, 0.2566, 0.9354], ["H", "8b", 0.1953, 0.3111, 0.4564], ["H", "8b", 0.2073, 0.4348, 0.7629], ["P", "4a", 0, 0.378, 0.0102], ["O", "4a", 0, 0.3668, 0.8254], ["N", "4a", 0, 0.2379, 0.0933], ["N", "8b", 0.0826, 0.4598, 0.0896]], "relaxed_in": "r²SCAN+rVV10", "starting_structure": "a measured one from the Crystallography Open Database"}, "ground_state": {"method": "r²SCAN+rVV10", "program": "our DFT code", "energy_above_hull_meV_per_atom": 137, "magnetic_order": "none"}, "notes_on_the_results": {"notes": ["What a shell has below the lowest energy that is counted, as in the 2s bands of N, O and F, is left out, so its count can be short. That limit may run through a band here, so the marks and centres of P 3p may depend on it."]}, "run_times": {"this_property": ["Our DFT code, r²SCAN+rVV10 single point with density of states (74 atoms, 3×3×3 k-mesh, 7×7×7 k-mesh for the density of states): 2.8 min on 16 vCPUs (Intel Xeon)."]}}